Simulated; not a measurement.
{"formula": "MgCo4Ge6", "space_group": "I-42m", "property": "relaxed structure and formation energy", "method": {"name": "r²SCAN", "program": "dft", "known_error": "On alloys and other crystals with few anions or none in our tests, it missed measured formation enthalpies by 0.05 eV per atom and volumes by 1.5% on average. Its competing phases and elements may have used any of our builds. Put on one zero, their energies agreed within 0.13 meV per atom in nine of ten, but about one magnetic run in fifty ended in another state."}, "notes": ["A learned potential took the relaxation's first steps, and DFT finished it. No distortion of lower symmetry was looked for, except any that an order of spins or orbitals brings, so the crystal may be unstable against one.", "The hull is built from a list of measured and predicted phases of these elements, in the same method. Most of those were relaxed by a learned potential and then loosely by DFT, which in a few left the potential's cell as it was.", "In our tests the cohesive energies of 22 transition metals missed by 0.4 eV per atom on average, and a compound carries its elements' errors in proportion.", "The states at the Fermi level are averaged over about 0.1 eV.", "A label such as Ge1 counts that element's sites, in the structure's order.", "The formation energy is relative to hcp Mg, ferromagnetic fcc Co (lower in r²SCAN than its usual form) and diamond Ge.", "Our list of phases has no other structure of this formula, so none was compared.", "The relaxed crystal is itself among the listed phases, one from the Materials Project.", "r²SCAN puts the magnetic metals Cr, Fe and Co too low in energy beside many of their compounds, so one that has been made can seem unstable, most of all where that element is among its competing phases. In our tests, the formation energies of CoSb, Co₂P, Zr₂Co, HfCo₂, FeGe, FeSi and Cr₃Si lay about 0.1 to 0.2 eV per atom above measured ones, but those of Pt's alloys with Cr or Fe (CrPt₃, FePt, FePt₃ and Fe₃Pt) lay about as far below."], "structure": {"cell": {"a": 6.102, "c": 8.602}, "sites": [["Mg", "2a", 0, 0, 0], ["Co", "8i", 0.1807, 0.1807, 0.4211], ["Ge", "4c", 0, 0.5, 0], ["Ge", "8i", 0.1662, 0.1662, 0.7055]], "relaxed_in": "r²SCAN", "before_relaxation": {"source": "a calculated one from the Materials Project", "space_group": "I-42m", "cell": {"a": 6.099, "c": 8.598}, "sites": [["Mg", "2a", 0, 0, 0], ["Co", "8i", 0.1812, 0.1812, 0.4212], ["Ge", "4c", 0, 0.5, 0], ["Ge", "8i", 0.1659, 0.1659, 0.7053]]}}, "values": {"formation_energy_eV_per_atom": -0.124, "energy_above_hull_meV_per_atom": 0, "cohesive_energy_eV_per_atom": 4.11, "band_gap_eV": 0.0, "states_at_fermi_level_per_eV_per_atom": 0.26, "unenhanced_sommerfeld_coefficient_mJ_per_K2_per_mol_of_atoms": 0.6, "density_g_per_cm3": 7.22, "volume_Å3_per_atom": 14.56, "magnetic_order": "none", "dimensions_of_bonding": 3, "is_polar": false, "nearest_neighbours_Å": {"Co–Ge": 2.28, "Mg–Co": 2.84}, "neighbours": {"Mg": "4 Co at 2.84 Å and 12 Ge (4 at 2.91, 4 at 3.05 and 4 at 3.38 Å)", "Co": "6 Ge at 2.28 to 2.45 Å, 2 Co at 2.59 Å and 1 Mg at 2.84 Å", "Ge1": "4 Co at 2.34 Å, 4 Ge at 2.88 Å and 2 Mg at 3.05 Å", "Ge2": "4 Co (1 at 2.28, 2 at 2.38 and 1 at 2.45 Å), 9 Ge (3 at 2.87 to 2.88 and 6 at 3.31 to 3.41 Å) and 2 Mg at 2.91 and 3.38 Å"}, "lowest_mixture_of_other_formulas": [{"formula": "CoGe", "space_group": "Pnma", "share_of_atoms": 0.727, "formation_energy_eV_per_atom": -0.104, "structure_is_by_analogy": true}, {"formula": "Mg2Ge", "space_group": "Fm-3m", "share_of_atoms": 0.136, "formation_energy_eV_per_atom": -0.351, "structure_is_from": "the Materials Project"}, {"formula": "Ge", "share_of_atoms": 0.136}], "energy_above_that_mixture_meV_per_atom": 0}, "notes_on_the_results": {"notes": ["No lower state came from starting with parallel or opposed spins."]}, "run_times": {"relaxation_and_ground_state": ["r²SCAN single point, 8 runs: from 13 s (11 atoms, 192 k-points, light settings) to 41 s (22 atoms, 96 k-points, spin-polarised, light settings) on 4 vCPUs (AMD EPYC), summing to 3.7 min.", "r²SCAN single point, 2 runs (spin-polarised, light settings): 13 s (11 atoms, 192 k-points) and 18 s (22 atoms, 96 k-points) on 16 vCPUs (AMD EPYC).", "r²SCAN relaxation (11 atoms, 6×6×6 k-mesh, 5 steps): 29 s on 4 vCPUs (AMD EPYC).", "r²SCAN single point with band energies (11 atoms, 7×7×7 k-mesh, bands at 145 k-points): 15 s on 16 vCPUs (AMD EPYC).", "Together these used 29 vCPU-minutes."]}}